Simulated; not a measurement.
{"formula": "TbPtSb", "space_group": "F-43m", "property": "point defect", "of": {"defect": "interstitial H"}, "method": {"name": "HSE06 supercell at one k-point, with the atoms held where r²SCAN left them after a search in PBEsol, and corrected for its size", "program": "VASP 6.6.1, with our DFT code for the band gap and the permittivities, our DFT code for the step to the valence-band top, and pydefect 0.10.1 for the correction", "known_error": "Hydrogen's levels were 0.09 eV from measured ones on average in eight semiconductors. Any check of this hybrid's levels against measurement, here or in the notes, used r²SCAN's step from the supercell's highest filled level to the valence-band top. None was repeated with the hybrid's own step, which is used here. That step is calculated in our DFT code, and is taken to be the same in VASP."}, "notes": ["Charges from +1 to −1 were calculated, in a supercell of 48 atoms whose images lie 11.4 Å apart. There, at one mean-value k-point, away from Γ, VASP relaxed eleven defect structures with PBEsol, and then, with r²SCAN, the best at each charge that the defect held. A relaxation stops, often at its first step in the second functional, once it is predicted to gain under 4 meV more in the first or 8 meV in the second, and that gain is counted. One that runs out of steps may have up to 50 meV left. The size correction (after Kumagai and Oba) uses a static permittivity of 19.3. Across a direct gap of only 0.47 eV that permittivity may be too large, and so the correction too small.", "Only its likeliest places were calculated, so a lower one may have been missed. Only the nearest neighbours are listed, so longer bonds may be left out.", "The remaining notes are on the crystal's structure and ground state.", "Tb is calculated as trivalent, with its 4f electrons held in the core, so their moment and levels are left out. Its PAW file is pslibrary's, regenerated with an added f projector that was set by agreement with VASP.", "The ground state's band edges weren't searched for again with spin–orbit coupling, so its gap with that may be too wide. The ground state's two gaps alone don't show whether spin–orbit coupling has inverted the bands.", "With spin–orbit coupling a gap in r²SCAN is usually too narrow, unless the bands are inverted, so it needn't be nearer the real one than the gap without.", "The ground state's values with spin–orbit coupling are our DFT code's without it, plus the changes that VASP finds in r²SCAN, since our DFT code can't add it with our PAW files that hold 4f electrons in the core."], "caution": "The crystal's structure or ground state is in some doubt; see the notes after the results.", "values": {"host_band_gap_eV": 0.81, "stable_charges": [1, -1], "transition_levels": [{"charges": "+1/-1", "above_valence_band_eV": 0.21, "below_conduction_band_eV": 0.61}]}, "structure": {"cell": {"a": 6.59}, "sites": [["Tb", "4a", 0, 0, 0], ["Pt", "4c", 0.25, 0.25, 0.25], ["Sb", "4b", 0.5, 0.5, 0.5]], "relaxed_in": "r²SCAN", "starting_structure": "a calculated one from the Materials Project"}, "ground_state": {"method": "r²SCAN", "program": "our DFT code", "energy_above_hull_meV_per_atom": 0, "magnetic_order_without_4f_moments": "none"}, "notes_on_the_results": {"notes": ["VASP then ran HSE06 on two of the defect's structures and on the perfect cell, with the atoms held. Those are the states that were stable in r²SCAN or might become so, and the hybrid hasn't tested any other charge. The valence-band top is the perfect cell's highest level, moved by HSE06's own step from its k-point to the true top, and the gap of 0.8 eV is HSE06's by our DFT code. These values leave out spin–orbit coupling, which narrows the ground state's gap by 0.24 eV. The 4f electrons of Tb are held in the core, so any band edge, level or trapping that they would bring is left out. The step from the perfect cell's highest filled level to the valence-band top is 0.62 eV, by two HSE06 runs in our DFT code on r²SCAN's structures: the perfect supercell at its one k-point, and the crystal's own cell on a k-mesh. Having only one k-point shifts that level, usually downwards through the exact exchange, and counting the step from it cancels that error.", "As the Fermi level rises through the gap, the defect's charge goes from +1 to −1. (+1/−1) lies 0.21 eV above the valence-band top and 0.61 eV below the conduction-band bottom. It takes more than one electron at once (negative U), and there the charge 0 lies 0.19 eV higher by a hydrogen-like estimate.", "Counting from the valence-band top, the study from r²SCAN's energies, in the same gap, has (+1/−1) at 0.25 eV.", "At a charge of +1, it has 1 Pt at 1.64 Å. At a charge of −1, it has 4 Tb at 2.66 to 2.71 Å and 4 Sb at 2.90 to 2.93 Å.", "The remaining notes are on the crystal's structure and ground state.", "Without spin–orbit coupling, a narrow gap in r²SCAN of a compound of Sb, Te, Hg or Tl can be too wide as well as too narrow."]}, "run_times": {"this_property": ["Our DFT code, r²SCAN single point (3 atoms, 5×5×5 k-mesh): 4 s on 4 vCPUs (Intel Xeon).", "Our DFT code, HSE06 single point (3 atoms, 6×6×6 k-mesh): 20 s on 16 vCPUs (Intel Xeon).", "Our DFT code, r²SCAN single point with band energies (3 atoms, 7×7×7 k-mesh, bands at 4 k-points): 6 s on 4 vCPUs (Intel Xeon).", "Our DFT code, r²SCAN DFPT Γ-point phonons, permittivity and Born charges with their ground state (3 atoms, 8×8×8 k-mesh, 10×10×10 non-uniform k-mesh for the field's response in a reduced basis): 2.0 min on 4 vCPUs (AMD EPYC).", "pydefect, finite-size charge corrections, 13 runs: 2 to 3 s each on 4 vCPUs (AMD EPYC), summing to 28 s.", "Our DFT code, HSE06 single point of the perfect supercell for the step to the valence-band top (48 atoms, 1 k-point): 36 s on 16 vCPUs (Intel Xeon).", "Our DFT code, HSE06 single point with band edges for the step to the valence-band top (3 atoms, 392 k-points): 23 s on 16 vCPUs (Intel Xeon).", "Its runs, timed or not, include those on the perfect crystal, and the semilocal search for the defect's structures."]}}